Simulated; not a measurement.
{"formula": "Cu3BS4", "space_group": "I-42m", "property": "band gap", "method": {"name": "HSE06, without phonons or spin–orbit coupling", "program": "dft", "known_error": "In our tests HSE06 closed several narrow gaps, of up to 0.3 eV, and an optical one of 0.75 eV. A zero can also be false where the real crystal has a lower symmetry."}, "notes": ["The calculation keeps the crystal's symmetry, so it could miss a gap that needs orbitals or charges to order, or atoms to pair."], "structure": {"cell": {"a": 5.016, "c": 9.967}, "sites": [["Cu", "2a", 0, 0, 0], ["Cu", "4d", 0, 0.5, 0.25], ["B", "2b", 0, 0, 0.5], ["S", "8i", 0.2214, 0.2214, 0.3872]], "relaxed_in": "r²SCAN", "starting_structure": "a calculated one from the Alexandria database"}, "values": {"band_gap_eV": 0.0}, "ground_state": {"method": "r²SCAN", "program": "dft", "energy_above_hull_meV_per_atom": 0, "band_gap_eV": 0.0, "magnetic_order": "none"}, "run_times": {"this_property": ["HSE06 single point with band energies (8 atoms, 147 k-points, bands at 5 k-points): 30 s on 16 vCPUs (AMD EPYC).", "HSE06 single point (8 atoms, 147 k-points): 20 s on 16 vCPUs (AMD EPYC).", "Together these used 13 vCPU-minutes."]}}